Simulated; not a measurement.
{"material": "amorphous Al₀.₆Si₀.₄O₁.₇ on 4H-SiC", "family": "amorphous insulators on GaN and silicon carbide", "design": {"channel": "4H-SiC", "host": "Al", "guest": "Si", "share": 0.4, "nitrogen": 0}, "what": "one periodic stack of amorphous Al₀.₆Si₀.₄O₁.₇ and 4H-SiC(0001), with two interfaces", "formula": "Al24C120H24O80Si136", "method": "Quenched from the melt with the learned potential PET-MAD, and partly relaxed in r²SCAN with the channel's inner planes held. The barriers use this stack's line-up, HSE06 edges for the channel, and dielectric-dependent PBE0 edges for the vibrating glass. The channel is two mirrored halves, whose backs are capped with hydrogen and face each other across a gap.", "check_against_measurements": {"summary": "Barriers for holes were compared with 18 photoemission values from three groups, mostly of simple oxides on GaN. A change of insulator within one group's values was 0.63 eV off, against 1.03 eV for predicting no change, but among the metal oxides alone it was hardly better than predicting no change. Barriers for electrons failed the same check (1.6 eV off, no better than no change), and oxynitrides, the interface's own dipole and the other properties are unchecked.", "properties": {"barrier for holes": {"bar": "missed, with an error in a change of 0.63 eV, where 0.5 was allowed and predicting no change gives 1.03", "least_change_taken_as_resolved": "0.65 eV"}}, "failed": {"barrier for electrons": "an error in a change of 1.63 eV, against a bar of 0.50 and 1.60 for predicting no change"}}, "caveats": ["The hybrid's gaps of these glasses can miss those of real films by about 2 eV either way. Silica's is 9.9 eV against a measured 8.9 (Afanas'ev and Stesmans, 2000), and MgO's barriers on GaN are 2.3 eV for holes and 0.1 for electrons, against a measured 1.2 and 2.8 (Supardan and colleagues, 2019)."], "caution": "Some of these results are doubtful; see the notes after them.", "against_photoemission": "This very pair wasn't compared. In the check's Al₂O₃ on 4H-SiC, the insulator's conduction edge over the channel's valence edge is 0.82 eV below one group's measured value, and the barrier for holes is 0.71 eV above one group's measured value. This design may miss by another amount.", "quench_ps": 13.8, "barriers_ev": {"electrons": 1.387, "holes": 3.615}, "r2scan_gap_at_one_k_point_ev": 2.813, "largest_force_left_ev_angstrom": 0.04, "structure_from_learned_potential": {"lattice_angstrom": [[9.228, 5.328, 0.0], [-9.228, 5.328, 0.0], [0.0, 0.0, 44.785]], "sites_fractional": [["Si", 0.0036, 0.5055, 0.612], ["Si", 0.1801, 0.8394, 0.6141], ["Si", 0.0013, 0.0081, 0.6146], ["Si", 0.1729, 0.3357, 0.6131], ["Si", 0.3359, 0.6703, 0.6114], ["Si", 0.3318, 0.1714, 0.6085], ["Si", 0.5029, 0.5039, 0.6113], ["Si", 0.6684, 0.841, 0.6108], ["Si", 0.5065, 0.0188, 0.6121], ["Si", 0.6687, 0.3412, 0.6106], ["Si", 0.8332, 0.6726, 0.6148], ["Si", 0.8406, 0.1751, 0.6119], ["C", 0.1699, 0.671, 0.5979], ["C", 0.3368, 0.0054, 0.5973], ["C", 0.1642, 0.1693, 0.5968], ["C", 0.3369, 0.5039, 0.5983], ["C", 0.5015, 0.8436, 0.599], ["C", 0.5023, 0.3396, 0.5964], ["C", 0.6682, 0.6721, 0.5981], ["C", 0.835, 0.0045, 0.5978], ["C", 0.6739, 0.1762, 0.5974], ["C", 0.8366, 0.5079, 0.5988], ["C", 0.0061, 0.8386, 0.602], ["C", 0.0077, 0.3406, 0.5984], ["Si", 0.1669, 0.6674, 0.5558], ["Si", 0.3335, 0.0, 0.5555], ["Si", 0.1651, 0.1668, 0.5555], ["Si", 0.3335, 0.5, 0.5558], ["Si", 0.5002, 0.8357, 0.556], ["Si", 0.5005, 0.3348, 0.555], ["Si", 0.667, 0.6673, 0.5558], ["Si", 0.8339, 0.0007, 0.5559], ["Si", 0.6679, 0.168, 0.5555], ["Si", 0.834, 0.5017, 0.5561], ["Si", 0.0014, 0.8344, 0.5574], ["Si", 0.0017, 0.3345, 0.5561], ["C", 0.1667, 0.5, 0.5417], ["C", 0.3333, 0.8333, 0.5417], ["C", 0.1667, 1.0, 0.5417], ["C", 0.3333, 0.3333, 0.5417], ["C", 0.5, 0.6667, 0.5417], ["C", 0.5, 0.1667, 0.5417], ["C", 0.6667, 0.5, 0.5417], ["C", 0.8333, 0.8333, 0.5417], ["C", 0.6667, 1.0, 0.5417], ["C", 0.8333, 0.3333, 0.5417], ["C", 0.0, 0.6667, 0.5417], ["C", 0.0, 0.1667, 0.5417], ["Si", 0.1667, 0.5, 0.4995], ["Si", 0.3333, 0.8333, 0.4995], ["Si", 0.1667, 1.0, 0.4995], ["Si", 0.3333, 0.3333, 0.4995], ["Si", 0.5, 0.6667, 0.4995], ["Si", 0.5, 0.1667, 0.4995], ["Si", 0.6667, 0.5, 0.4995], ["Si", 0.8333, 0.8333, 0.4995], ["Si", 0.6667, 1.0, 0.4995], ["Si", 0.8333, 0.3333, 0.4995], ["Si", 0.0, 0.6667, 0.4995], ["Si", 0.0, 0.1667, 0.4995], ["C", 0.1667, 0.6667, 0.4854], ["C", 0.3333, 0.0, 0.4854], ["C", 0.1667, 0.1667, 0.4854], ["C", 0.3333, 0.5, 0.4854], ["C", 0.5, 0.8333, 0.4854], ["C", 0.5, 0.3333, 0.4854], ["C", 0.6667, 0.6667, 0.4854], ["C", 0.8333, 0.0, 0.4854], ["C", 0.6667, 0.1667, 0.4854], ["C", 0.8333, 0.5, 0.4854], ["C", 0.0, 0.8333, 0.4854], ["C", 0.0, 0.3333, 0.4854], ["Si", 0.1667, 0.6667, 0.4432], ["Si", 0.3333, 0.0, 0.4432], ["Si", 0.1667, 0.1667, 0.4432], ["Si", 0.3333, 0.5, 0.4432], ["Si", 0.5, 0.8333, 0.4432], ["Si", 0.5, 0.3333, 0.4432], ["Si", 0.6667, 0.6667, 0.4432], ["Si", 0.8333, 0.0, 0.4432], ["Si", 0.6667, 0.1667, 0.4432], ["Si", 0.8333, 0.5, 0.4432], ["Si", 0.0, 0.8333, 0.4432], ["Si", 0.0, 0.3333, 0.4432], ["C", 1.0, 0.5, 0.4293], ["C", 0.1667, 0.8333, 0.4293], ["C", 0.0, 0.0, 0.4293], ["C", 0.1667, 0.3333, 0.4293], ["C", 0.3333, 0.6667, 0.4293], ["C", 0.3333, 0.1667, 0.4293], ["C", 0.5, 0.5, 0.4293], ["C", 0.6667, 0.8333, 0.4293], ["C", 0.5, 1.0, 0.4293], ["C", 0.6667, 0.3333, 0.4293], ["C", 0.8333, 0.6667, 0.4293], ["C", 0.8333, 0.1667, 0.4293], ["Si", 1.0, 0.5, 0.387], ["Si", 0.1667, 0.8333, 0.387], ["Si", 0.0, 0.0, 0.387], ["Si", 0.1667, 0.3333, 0.387], ["Si", 0.3333, 0.6667, 0.387], ["Si", 0.3333, 0.1667, 0.387], ["Si", 0.5, 0.5, 0.387], ["Si", 0.6667, 0.8333, 0.387], ["Si", 0.5, 1.0, 0.387], ["Si", 0.6667, 0.3333, 0.387], ["Si", 0.8333, 0.6667, 0.387], ["Si", 0.8333, 0.1667, 0.387], ["C", 0.1667, 0.6667, 0.3729], ["C", 0.3333, 0.0, 0.3729], ["C", 0.1667, 0.1667, 0.3729], ["C", 0.3333, 0.5, 0.3729], ["C", 0.5, 0.8333, 0.3729], ["C", 0.5, 0.3333, 0.3729], ["C", 0.6667, 0.6667, 0.3729], ["C", 0.8333, 0.0, 0.3729], ["C", 0.6667, 0.1667, 0.3729], ["C", 0.8333, 0.5, 0.3729], ["C", 0.0, 0.8333, 0.3729], ["C", 0.0, 0.3333, 0.3729], ["H", 0.1667, 0.6667, 0.349], ["H", 0.3333, 0.0, 0.349], ["H", 0.1667, 0.1667, 0.349], ["H", 0.3333, 0.5, 0.349], ["H", 0.5, 0.8333, 0.349], ["H", 0.5, 0.3333, 0.349], ["H", 0.6667, 0.6667, 0.349], ["H", 0.8333, 0.0, 0.349], ["H", 0.6667, 0.1667, 0.349], ["H", 0.8333, 0.5, 0.349], ["H", 0.0, 0.8333, 0.349], ["H", 0.0, 0.3333, 0.349], ["Si", 0.9953, 0.4976, 0.0003], ["Si", 0.17, 0.84, 0.0008], ["Si", 0.9989, 0.999, 0.0016], ["Si", 0.165, 0.3339, 0.9999], ["Si", 0.3307, 0.6628, 0.0003], ["Si", 0.3338, 0.1646, 0.0002], ["Si", 0.5026, 0.5, 0.9999], ["Si", 0.6611, 0.8208, 0.9992], ["Si", 0.4973, 0.993, 0.9995], ["Si", 0.6647, 0.334, 0.0004], ["Si", 0.8348, 0.6685, 0.001], ["Si", 0.8353, 0.163, 0.9977], ["C", 0.1655, 0.6676, 0.0132], ["C", 0.3365, 0.0016, 0.0149], ["C", 0.1674, 0.167, 0.0137], ["C", 0.3339, 0.4986, 0.0136], ["C", 0.4988, 0.8288, 0.014], ["C", 0.4972, 0.3318, 0.014], ["C", 0.6669, 0.6625, 0.015], ["C", 0.8283, 0.994, 0.0133], ["C", 0.6665, 0.1644, 0.0117], ["C", 0.8306, 0.4996, 0.0147], ["C", 0.0011, 0.8339, 0.0147], ["C", 0.998, 0.3315, 0.014], ["Si", 0.1666, 0.667, 0.0559], ["Si", 0.3341, 0.0005, 0.0566], ["Si", 0.167, 0.167, 0.0562], ["Si", 0.3335, 0.4998, 0.0561], ["Si", 0.5, 0.8327, 0.0561], ["Si", 0.4993, 0.3332, 0.0563], ["Si", 0.6666, 0.666, 0.0566], ["Si", 0.8318, 0.9988, 0.0558], ["Si", 0.667, 0.1662, 0.0553], ["Si", 0.8327, 0.4998, 0.0565], ["Si", 0.0001, 0.8333, 0.0567], ["Si", 0.9993, 0.3327, 0.056], ["C", 0.1667, 0.5, 0.0702], ["C", 0.3333, 0.8333, 0.0702], ["C", 0.1667, 1.0, 0.0702], ["C", 0.3333, 0.3333, 0.0702], ["C", 0.5, 0.6667, 0.0702], ["C", 0.5, 0.1667, 0.0702], ["C", 0.6667, 0.5, 0.0702], ["C", 0.8333, 0.8333, 0.0702], ["C", 0.6667, 1.0, 0.0702], ["C", 0.8333, 0.3333, 0.0702], ["C", 0.0, 0.6667, 0.0702], ["C", 0.0, 0.1667, 0.0702], ["Si", 0.1667, 0.5, 0.1124], ["Si", 0.3333, 0.8333, 0.1124], ["Si", 0.1667, 1.0, 0.1124], ["Si", 0.3333, 0.3333, 0.1124], ["Si", 0.5, 0.6667, 0.1124], ["Si", 0.5, 0.1667, 0.1124], ["Si", 0.6667, 0.5, 0.1124], ["Si", 0.8333, 0.8333, 0.1124], ["Si", 0.6667, 1.0, 0.1124], ["Si", 0.8333, 0.3333, 0.1124], ["Si", 0.0, 0.6667, 0.1124], ["Si", 0.0, 0.1667, 0.1124], ["C", 0.1667, 0.6667, 0.1265], ["C", 0.3333, 0.0, 0.1265], ["C", 0.1667, 0.1667, 0.1265], ["C", 0.3333, 0.5, 0.1265], ["C", 0.5, 0.8333, 0.1265], ["C", 0.5, 0.3333, 0.1265], ["C", 0.6667, 0.6667, 0.1265], ["C", 0.8333, 0.0, 0.1265], ["C", 0.6667, 0.1667, 0.1265], ["C", 0.8333, 0.5, 0.1265], ["C", 0.0, 0.8333, 0.1265], ["C", 0.0, 0.3333, 0.1265], ["Si", 0.1667, 0.6667, 0.1687], ["Si", 0.3333, 0.0, 0.1687], ["Si", 0.1667, 0.1667, 0.1687], ["Si", 0.3333, 0.5, 0.1687], ["Si", 0.5, 0.8333, 0.1687], ["Si", 0.5, 0.3333, 0.1687], ["Si", 0.6667, 0.6667, 0.1687], ["Si", 0.8333, 0.0, 0.1687], ["Si", 0.6667, 0.1667, 0.1687], ["Si", 0.8333, 0.5, 0.1687], ["Si", 0.0, 0.8333, 0.1687], ["Si", 0.0, 0.3333, 0.1687], ["C", 1.0, 0.5, 0.1826], ["C", 0.1667, 0.8333, 0.1826], ["C", 0.0, 0.0, 0.1826], ["C", 0.1667, 0.3333, 0.1826], ["C", 0.3333, 0.6667, 0.1826], ["C", 0.3333, 0.1667, 0.1826], ["C", 0.5, 0.5, 0.1826], ["C", 0.6667, 0.8333, 0.1826], ["C", 0.5, 1.0, 0.1826], ["C", 0.6667, 0.3333, 0.1826], ["C", 0.8333, 0.6667, 0.1826], ["C", 0.8333, 0.1667, 0.1826], ["Si", 1.0, 0.5, 0.2249], ["Si", 0.1667, 0.8333, 0.2249], ["Si", 0.0, 0.0, 0.2249], ["Si", 0.1667, 0.3333, 0.2249], ["Si", 0.3333, 0.6667, 0.2249], ["Si", 0.3333, 0.1667, 0.2249], ["Si", 0.5, 0.5, 0.2249], ["Si", 0.6667, 0.8333, 0.2249], ["Si", 0.5, 1.0, 0.2249], ["Si", 0.6667, 0.3333, 0.2249], ["Si", 0.8333, 0.6667, 0.2249], ["Si", 0.8333, 0.1667, 0.2249], ["C", 0.1667, 0.6667, 0.239], ["C", 0.3333, 0.0, 0.239], ["C", 0.1667, 0.1667, 0.239], ["C", 0.3333, 0.5, 0.239], ["C", 0.5, 0.8333, 0.239], ["C", 0.5, 0.3333, 0.239], ["C", 0.6667, 0.6667, 0.239], ["C", 0.8333, 0.0, 0.239], ["C", 0.6667, 0.1667, 0.239], ["C", 0.8333, 0.5, 0.239], ["C", 0.0, 0.8333, 0.239], ["C", 0.0, 0.3333, 0.239], ["H", 0.1667, 0.6667, 0.2629], ["H", 0.3333, 0.0, 0.2629], ["H", 0.1667, 0.1667, 0.2629], ["H", 0.3333, 0.5, 0.2629], ["H", 0.5, 0.8333, 0.2629], ["H", 0.5, 0.3333, 0.2629], ["H", 0.6667, 0.6667, 0.2629], ["H", 0.8333, 0.0, 0.2629], ["H", 0.6667, 0.1667, 0.2629], ["H", 0.8333, 0.5, 0.2629], ["H", 0.0, 0.8333, 0.2629], ["H", 0.0, 0.3333, 0.2629], ["O", 0.0769, 0.0033, 0.84], ["Si", 0.7546, 0.3684, 0.718], ["Si", 0.5607, 0.8649, 0.8517], ["Si", 0.6741, 0.3861, 0.8881], ["Al", 0.3511, 0.3222, 0.6669], ["O", 0.5195, 0.0596, 0.6485], ["O", 0.4101, 0.2158, 0.7545], ["O", 0.876, 0.9564, 0.9187], ["O", 0.6574, 0.3512, 0.9641], ["O", 0.4255, 0.6817, 0.7482], ["O", 0.1908, 0.3267, 0.65], ["Al", 0.1893, 0.3722, 0.7131], ["O", 0.9883, 0.7002, 0.9216], ["O", 0.0829, 0.6894, 0.87], ["Si", 0.9792, 0.8584, 0.8215], ["Al", 0.3871, 0.4138, 0.884], ["Al", 0.0949, 0.2712, 0.8728], ["O", 0.3642, 0.4014, 0.7052], ["O", 0.6654, 0.9614, 0.7529], ["Si", 0.9156, 0.3006, 0.8261], ["O", 0.5226, 0.3746, 0.9043], ["O", 0.6389, 0.7768, 0.9636], ["O", 0.6581, 0.828, 0.6481], ["O", 0.7778, 0.4065, 0.9153], ["O", 0.4555, 0.8693, 0.6884], ["Al", 0.4681, 0.3255, 0.7233], ["O", 0.1009, 0.1804, 0.7036], ["O", 0.1565, 0.3323, 0.9636], ["O", 0.5746, 0.9823, 0.8761], ["O", 0.8956, 0.4993, 0.702], ["O", 0.3366, 0.6694, 0.6479], ["Si", 0.2518, 0.1065, 0.8456], ["O", 0.9701, 0.6994, 0.7616], ["Al", 0.7833, 0.1277, 0.7315], ["O", 0.1443, 0.5634, 0.9152], ["O", 0.8521, 0.7348, 0.8413], ["O", 0.1432, 0.9912, 0.9194], ["O", 0.2405, 0.4449, 0.8666], ["O", 0.9236, 0.888, 0.7903], ["O", 0.617, 0.2473, 0.8682], ["Al", 0.4014, 0.811, 0.9404], ["O", 0.5197, 0.7784, 0.9196], ["Si", 0.5603, 0.2041, 0.6689], ["Al", 0.484, 0.0787, 0.8798], ["Al", 0.1911, 0.4433, 0.9308], ["O", 0.7972, 0.0503, 0.6974], ["O", 0.3168, 0.1691, 0.812], ["O", 0.852, 0.1536, 0.9618], ["O", 0.0038, 0.0017, 0.9651], ["Si", 0.0309, 0.5138, 0.6837], ["O", 0.6724, 0.222, 0.6955], ["O", 0.5015, 0.5021, 0.6499], ["Si", 0.2767, 0.9928, 0.9359], ["Si", 0.2849, 0.1197, 0.7773], ["O", 0.7917, 0.2867, 0.7437], ["O", 0.7558, 0.532, 0.8686], ["O", 0.2031, 0.6779, 0.7756], ["Al", 0.9732, 0.1586, 0.6718], ["O", 0.4729, 0.9649, 0.9634], ["O", 0.8557, 0.1853, 0.6476], ["O", 0.6057, 0.8974, 0.8172], ["O", 0.5038, 0.5355, 0.8555], ["Al", 0.9755, 0.8598, 0.9366], ["Si", 0.1229, 0.7697, 0.7798], ["Al", 0.9319, 0.6038, 0.8472], ["Si", 0.2955, 0.5939, 0.7704], ["O", 0.9391, 0.1546, 0.7517], ["O", 0.2266, 0.8413, 0.6499], ["O", 0.0512, 0.3771, 0.6932], ["O", 0.6527, 0.4351, 0.7256], ["O", 0.977, 0.4952, 0.9647], ["O", 0.7824, 0.1873, 0.8052], ["O", 0.2523, 0.2276, 0.8686], ["Al", 0.6878, 0.6564, 0.8653], ["O", 0.4471, 0.2341, 0.6889], ["O", 0.155, 0.1542, 0.7665], ["O", 0.9438, 0.891, 0.7314], ["O", 0.1905, 0.4323, 0.7514], ["O", 0.3481, 0.161, 0.9623], ["O", 0.5133, 0.5031, 0.9627], ["Al", 0.3571, 0.5645, 0.8394], ["O", 0.0618, 0.332, 0.8079], ["O", 0.684, 0.8262, 0.8664], ["O", 0.3287, 0.6548, 0.9633], ["O", 0.3336, 0.1811, 0.6439], ["Al", 0.0834, 0.2761, 0.7745], ["O", 0.631, 0.7496, 0.7005], ["Si", 0.8773, 0.7839, 0.7594], ["O", 0.0776, 0.2649, 0.9123], ["Al", 0.866, 0.536, 0.9432], ["O", 0.3383, 0.5492, 0.8011], ["O", 0.3772, 0.5017, 0.9189], ["O", 0.0073, 0.5145, 0.6483], ["Al", 0.9756, 0.1279, 0.9401], ["O", 0.3289, 0.0258, 0.8592], ["Al", 0.6329, 0.9045, 0.6819], ["Si", 0.5369, 0.6339, 0.9372], ["O", 0.1821, 0.876, 0.9648], ["O", 0.9324, 0.2255, 0.8564], ["O", 0.6537, 0.341, 0.6469], ["Al", 0.6918, 0.0207, 0.7905], ["O", 0.4001, 0.7324, 0.8523], ["O", 0.9112, 0.4479, 0.8312], ["O", 0.1794, 0.6601, 0.6939], ["O", 0.4378, 0.1066, 0.9185], ["Al", 0.7, 0.8569, 0.9056], ["Al", 0.5073, 0.2793, 0.9394], ["Al", 0.6538, 0.6691, 0.6667], ["O", 0.8026, 0.6689, 0.6507], ["Al", 0.0308, 0.0715, 0.7348], ["O", 0.9923, 0.0276, 0.6502], ["Al", 0.6062, 0.7661, 0.7401], ["Si", 0.1225, 0.6931, 0.904], ["O", 0.224, 0.9448, 0.7734], ["Si", 0.3049, 0.7711, 0.6708], ["O", 0.2786, 0.8404, 0.9174], ["O", 0.0651, 0.7654, 0.8147], ["O", 0.7052, 0.7022, 0.7588], ["O", 0.8481, 0.6798, 0.964], ["O", 0.669, 0.6701, 0.9113]]}, "structure_after_r2scan": {"lattice_angstrom": [[9.228, 5.328, 0.0], [-9.228, 5.328, 0.0], [0.0, 0.0, 44.785]], "sites_fractional": [["Si", 0.0019, 0.5032, 0.6121], ["Si", 0.1783, 0.8373, 0.6138], ["Si", 0.0004, 0.0054, 0.6141], ["Si", 0.1727, 0.334, 0.6132], ["Si", 0.3339, 0.6682, 0.6113], ["Si", 0.3314, 0.1689, 0.6085], ["Si", 0.5019, 0.5017, 0.611], ["Si", 0.6669, 0.8384, 0.6106], ["Si", 0.5053, 0.0152, 0.6116], ["Si", 0.6677, 0.3383, 0.6105], ["Si", 0.8325, 0.6705, 0.6146], ["Si", 0.8392, 0.1725, 0.612], ["C", 0.1682, 0.6687, 0.5979], ["C", 0.3358, 0.0033, 0.5971], ["C", 0.1639, 0.1675, 0.5968], ["C", 0.3362, 0.5027, 0.5983], ["C", 0.5003, 0.8408, 0.5989], ["C", 0.5018, 0.3376, 0.5964], ["C", 0.6674, 0.6704, 0.5981], ["C", 0.8338, 0.0022, 0.5978], ["C", 0.673, 0.1738, 0.5973], ["C", 0.8355, 0.5057, 0.5989], ["C", 0.0051, 0.8366, 0.6018], ["C", 0.0065, 0.3386, 0.5987], ["Si", 0.1665, 0.6669, 0.5559], ["Si", 0.3333, 0.9998, 0.5554], ["Si", 0.165, 0.1664, 0.5555], ["Si", 0.3333, 0.4998, 0.5558], ["Si", 0.5, 0.8352, 0.556], ["Si", 0.5004, 0.3345, 0.555], ["Si", 0.6668, 0.6669, 0.5558], ["Si", 0.8336, 0.0004, 0.5559], ["Si", 0.6679, 0.1677, 0.5555], ["Si", 0.8338, 0.5014, 0.5562], ["Si", 0.0012, 0.8339, 0.5573], ["Si", 0.0017, 0.3342, 0.5562], ["C", 0.1667, 0.5, 0.5417], ["C", 0.3333, 0.8333, 0.5417], ["C", 0.1667, 1.0, 0.5417], ["C", 0.3333, 0.3333, 0.5417], ["C", 0.5, 0.6667, 0.5417], ["C", 0.5, 0.1667, 0.5417], ["C", 0.6667, 0.5, 0.5417], ["C", 0.8333, 0.8333, 0.5417], ["C", 0.6667, 1.0, 0.5417], ["C", 0.8333, 0.3333, 0.5417], ["C", 0.0, 0.6667, 0.5417], ["C", 0.0, 0.1667, 0.5417], ["Si", 0.1667, 0.5, 0.4995], ["Si", 0.3333, 0.8333, 0.4995], ["Si", 0.1667, 1.0, 0.4995], ["Si", 0.3333, 0.3333, 0.4995], ["Si", 0.5, 0.6667, 0.4995], ["Si", 0.5, 0.1667, 0.4995], ["Si", 0.6667, 0.5, 0.4995], ["Si", 0.8333, 0.8333, 0.4995], ["Si", 0.6667, 1.0, 0.4995], ["Si", 0.8333, 0.3333, 0.4995], ["Si", 0.0, 0.6667, 0.4995], ["Si", 0.0, 0.1667, 0.4995], ["C", 0.1667, 0.6667, 0.4854], ["C", 0.3333, 0.0, 0.4854], ["C", 0.1667, 0.1667, 0.4854], ["C", 0.3333, 0.5, 0.4854], ["C", 0.5, 0.8333, 0.4854], ["C", 0.5, 0.3333, 0.4854], ["C", 0.6667, 0.6667, 0.4854], ["C", 0.8333, 0.0, 0.4854], ["C", 0.6667, 0.1667, 0.4854], ["C", 0.8333, 0.5, 0.4854], ["C", 0.0, 0.8333, 0.4854], ["C", 0.0, 0.3333, 0.4854], ["Si", 0.1667, 0.6667, 0.4432], ["Si", 0.3333, 0.0, 0.4432], ["Si", 0.1667, 0.1667, 0.4432], ["Si", 0.3333, 0.5, 0.4432], ["Si", 0.5, 0.8333, 0.4432], ["Si", 0.5, 0.3333, 0.4432], ["Si", 0.6667, 0.6667, 0.4432], ["Si", 0.8333, 0.0, 0.4432], ["Si", 0.6667, 0.1667, 0.4432], ["Si", 0.8333, 0.5, 0.4432], ["Si", 0.0, 0.8333, 0.4432], ["Si", 0.0, 0.3333, 0.4432], ["C", 1.0, 0.5, 0.4293], ["C", 0.1667, 0.8333, 0.4293], ["C", 0.0, 0.0, 0.4293], ["C", 0.1667, 0.3333, 0.4293], ["C", 0.3333, 0.6667, 0.4293], ["C", 0.3333, 0.1667, 0.4293], ["C", 0.5, 0.5, 0.4293], ["C", 0.6667, 0.8333, 0.4293], ["C", 0.5, 1.0, 0.4293], ["C", 0.6667, 0.3333, 0.4293], ["C", 0.8333, 0.6667, 0.4293], ["C", 0.8333, 0.1667, 0.4293], ["Si", 1.0, 0.5, 0.387], ["Si", 0.1667, 0.8333, 0.387], ["Si", 0.0, 0.0, 0.387], ["Si", 0.1667, 0.3333, 0.387], ["Si", 0.3333, 0.6667, 0.387], ["Si", 0.3333, 0.1667, 0.387], ["Si", 0.5, 0.5, 0.387], ["Si", 0.6667, 0.8333, 0.387], ["Si", 0.5, 1.0, 0.387], ["Si", 0.6667, 0.3333, 0.387], ["Si", 0.8333, 0.6667, 0.387], ["Si", 0.8333, 0.1667, 0.387], ["C", 0.1667, 0.6667, 0.3729], ["C", 0.3333, 0.0, 0.3729], ["C", 0.1667, 0.1667, 0.3729], ["C", 0.3333, 0.5, 0.3729], ["C", 0.5, 0.8333, 0.3729], ["C", 0.5, 0.3333, 0.3729], ["C", 0.6667, 0.6667, 0.3729], ["C", 0.8333, 0.0, 0.3729], ["C", 0.6667, 0.1667, 0.3729], ["C", 0.8333, 0.5, 0.3729], ["C", 0.0, 0.8333, 0.3729], ["C", 0.0, 0.3333, 0.3729], ["H", 0.1667, 0.6667, 0.349], ["H", 0.3333, 0.0, 0.349], ["H", 0.1667, 0.1667, 0.349], ["H", 0.3333, 0.5, 0.349], ["H", 0.5, 0.8333, 0.349], ["H", 0.5, 0.3333, 0.349], ["H", 0.6667, 0.6667, 0.349], ["H", 0.8333, 0.0, 0.349], ["H", 0.6667, 0.1667, 0.349], ["H", 0.8333, 0.5, 0.349], ["H", 0.0, 0.8333, 0.349], ["H", 0.0, 0.3333, 0.349], ["Si", 0.9933, 0.494, 0.0002], ["Si", 0.1673, 0.8356, 0.001], ["Si", 0.9972, 0.9957, 0.0014], ["Si", 0.1637, 0.3312, 1.0], ["Si", 0.3288, 0.6594, 0.0003], ["Si", 0.3318, 0.1611, 0.0002], ["Si", 0.4999, 0.4969, 0.0002], ["Si", 0.659, 0.8177, 0.9989], ["Si", 0.4945, 0.9893, 0.9993], ["Si", 0.6635, 0.332, 0.0004], ["Si", 0.8327, 0.6653, 0.001], ["Si", 0.8339, 0.1601, 0.9974], ["C", 0.1635, 0.6642, 0.0131], ["C", 0.3343, 0.9982, 0.0147], ["C", 0.1658, 0.1641, 0.0134], ["C", 0.3322, 0.4959, 0.0139], ["C", 0.4975, 0.8265, 0.0138], ["C", 0.4957, 0.3288, 0.0139], ["C", 0.6653, 0.6602, 0.0149], ["C", 0.827, 0.9914, 0.0131], ["C", 0.6647, 0.1618, 0.0112], ["C", 0.8293, 0.497, 0.0147], ["C", 0.9992, 0.8311, 0.0147], ["C", 0.9966, 0.3288, 0.0139], ["Si", 0.1661, 0.6663, 0.0559], ["Si", 0.3338, 0.9999, 0.0565], ["Si", 0.1668, 0.1665, 0.0561], ["Si", 0.3332, 0.4994, 0.0561], ["Si", 0.4999, 0.8322, 0.056], ["Si", 0.499, 0.3327, 0.0562], ["Si", 0.6664, 0.6656, 0.0565], ["Si", 0.8314, 0.9981, 0.0556], ["Si", 0.6666, 0.1656, 0.0551], ["Si", 0.8323, 0.4994, 0.0564], ["Si", 0.9996, 0.8328, 0.0566], ["Si", 0.999, 0.3322, 0.0559], ["C", 0.1667, 0.5, 0.0702], ["C", 0.3333, 0.8333, 0.0702], ["C", 0.1667, 1.0, 0.0702], ["C", 0.3333, 0.3333, 0.0702], ["C", 0.5, 0.6667, 0.0702], ["C", 0.5, 0.1667, 0.0702], ["C", 0.6667, 0.5, 0.0702], ["C", 0.8333, 0.8333, 0.0702], ["C", 0.6667, 1.0, 0.0702], ["C", 0.8333, 0.3333, 0.0702], ["C", 0.0, 0.6667, 0.0702], ["C", 0.0, 0.1667, 0.0702], ["Si", 0.1667, 0.5, 0.1124], ["Si", 0.3333, 0.8333, 0.1124], ["Si", 0.1667, 1.0, 0.1124], ["Si", 0.3333, 0.3333, 0.1124], ["Si", 0.5, 0.6667, 0.1124], ["Si", 0.5, 0.1667, 0.1124], ["Si", 0.6667, 0.5, 0.1124], ["Si", 0.8333, 0.8333, 0.1124], ["Si", 0.6667, 1.0, 0.1124], ["Si", 0.8333, 0.3333, 0.1124], ["Si", 0.0, 0.6667, 0.1124], ["Si", 0.0, 0.1667, 0.1124], ["C", 0.1667, 0.6667, 0.1265], ["C", 0.3333, 0.0, 0.1265], ["C", 0.1667, 0.1667, 0.1265], ["C", 0.3333, 0.5, 0.1265], ["C", 0.5, 0.8333, 0.1265], ["C", 0.5, 0.3333, 0.1265], ["C", 0.6667, 0.6667, 0.1265], ["C", 0.8333, 0.0, 0.1265], ["C", 0.6667, 0.1667, 0.1265], ["C", 0.8333, 0.5, 0.1265], ["C", 0.0, 0.8333, 0.1265], ["C", 0.0, 0.3333, 0.1265], ["Si", 0.1667, 0.6667, 0.1687], ["Si", 0.3333, 0.0, 0.1687], ["Si", 0.1667, 0.1667, 0.1687], ["Si", 0.3333, 0.5, 0.1687], ["Si", 0.5, 0.8333, 0.1687], ["Si", 0.5, 0.3333, 0.1687], ["Si", 0.6667, 0.6667, 0.1687], ["Si", 0.8333, 0.0, 0.1687], ["Si", 0.6667, 0.1667, 0.1687], ["Si", 0.8333, 0.5, 0.1687], ["Si", 0.0, 0.8333, 0.1687], ["Si", 0.0, 0.3333, 0.1687], ["C", 1.0, 0.5, 0.1826], ["C", 0.1667, 0.8333, 0.1826], ["C", 0.0, 0.0, 0.1826], ["C", 0.1667, 0.3333, 0.1826], ["C", 0.3333, 0.6667, 0.1826], ["C", 0.3333, 0.1667, 0.1826], ["C", 0.5, 0.5, 0.1826], ["C", 0.6667, 0.8333, 0.1826], ["C", 0.5, 1.0, 0.1826], ["C", 0.6667, 0.3333, 0.1826], ["C", 0.8333, 0.6667, 0.1826], ["C", 0.8333, 0.1667, 0.1826], ["Si", 1.0, 0.5, 0.2249], ["Si", 0.1667, 0.8333, 0.2249], ["Si", 0.0, 0.0, 0.2249], ["Si", 0.1667, 0.3333, 0.2249], ["Si", 0.3333, 0.6667, 0.2249], ["Si", 0.3333, 0.1667, 0.2249], ["Si", 0.5, 0.5, 0.2249], ["Si", 0.6667, 0.8333, 0.2249], ["Si", 0.5, 1.0, 0.2249], ["Si", 0.6667, 0.3333, 0.2249], ["Si", 0.8333, 0.6667, 0.2249], ["Si", 0.8333, 0.1667, 0.2249], ["C", 0.1667, 0.6667, 0.239], ["C", 0.3333, 0.0, 0.239], ["C", 0.1667, 0.1667, 0.239], ["C", 0.3333, 0.5, 0.239], ["C", 0.5, 0.8333, 0.239], ["C", 0.5, 0.3333, 0.239], ["C", 0.6667, 0.6667, 0.239], ["C", 0.8333, 0.0, 0.239], ["C", 0.6667, 0.1667, 0.239], ["C", 0.8333, 0.5, 0.239], ["C", 0.0, 0.8333, 0.239], ["C", 0.0, 0.3333, 0.239], ["H", 0.1667, 0.6667, 0.2629], ["H", 0.3333, 0.0, 0.2629], ["H", 0.1667, 0.1667, 0.2629], ["H", 0.3333, 0.5, 0.2629], ["H", 0.5, 0.8333, 0.2629], ["H", 0.5, 0.3333, 0.2629], ["H", 0.6667, 0.6667, 0.2629], ["H", 0.8333, 0.0, 0.2629], ["H", 0.6667, 0.1667, 0.2629], ["H", 0.8333, 0.5, 0.2629], ["H", 0.0, 0.8333, 0.2629], ["H", 0.0, 0.3333, 0.2629], ["O", 0.0693, 0.9844, 0.8393], ["Si", 0.7491, 0.3561, 0.7184], ["Si", 0.5513, 0.8467, 0.8517], ["Si", 0.6664, 0.3696, 0.8881], ["Al", 0.3516, 0.3195, 0.6663], ["O", 0.5182, 0.0524, 0.6483], ["O", 0.3992, 0.1939, 0.7538], ["O", 0.8692, 0.9436, 0.9183], ["O", 0.6581, 0.3528, 0.9637], ["O", 0.4141, 0.6631, 0.7479], ["O", 0.1945, 0.3256, 0.6498], ["Al", 0.1822, 0.3595, 0.7127], ["O", 0.9796, 0.6844, 0.9216], ["O", 0.0752, 0.675, 0.8701], ["Si", 0.9688, 0.8388, 0.8212], ["Al", 0.38, 0.3987, 0.8841], ["Al", 0.0878, 0.2528, 0.873], ["O", 0.3564, 0.3863, 0.7055], ["O", 0.6534, 0.9454, 0.753], ["Si", 0.9062, 0.2816, 0.8266], ["O", 0.5163, 0.3607, 0.9044], ["O", 0.6337, 0.7714, 0.9633], ["O", 0.6541, 0.8224, 0.6481], ["O", 0.7708, 0.3899, 0.9151], ["O", 0.4473, 0.8624, 0.6889], ["Al", 0.4608, 0.3106, 0.7235], ["O", 0.0875, 0.1676, 0.7037], ["O", 0.1569, 0.3292, 0.9638], ["O", 0.5671, 0.967, 0.8755], ["O", 0.888, 0.489, 0.7023], ["O", 0.3314, 0.6658, 0.648], ["Si", 0.2438, 0.0882, 0.8453], ["O", 0.9591, 0.6813, 0.7612], ["Al", 0.7745, 0.1125, 0.7319], ["O", 0.1362, 0.5474, 0.9148], ["O", 0.8425, 0.7177, 0.8414], ["O", 0.1378, 0.9778, 0.919], ["O", 0.2325, 0.4259, 0.8662], ["O", 0.9129, 0.8682, 0.7901], ["O", 0.6069, 0.2315, 0.8679], ["Al", 0.3984, 0.8034, 0.9404], ["O", 0.513, 0.7673, 0.9192], ["Si", 0.5581, 0.1968, 0.6685], ["Al", 0.4755, 0.0623, 0.8796], ["Al", 0.1859, 0.4304, 0.9306], ["O", 0.7882, 0.037, 0.6974], ["O", 0.3087, 0.1507, 0.8117], ["O", 0.8491, 0.1476, 0.9616], ["O", 0.9999, 0.9941, 0.9647], ["Si", 0.0253, 0.5079, 0.6838], ["O", 0.6688, 0.2123, 0.6954], ["O", 0.5014, 0.4989, 0.6498], ["Si", 0.2712, 0.9807, 0.936], ["Si", 0.2748, 0.1003, 0.777], ["O", 0.7876, 0.2736, 0.7437], ["O", 0.748, 0.5159, 0.8688], ["O", 0.1897, 0.6562, 0.7753], ["Al", 0.9606, 0.1418, 0.6719], ["O", 0.466, 0.9579, 0.9631], ["O", 0.8516, 0.178, 0.6478], ["O", 0.5937, 0.8772, 0.8169], ["O", 0.4966, 0.5189, 0.8555], ["Al", 0.9724, 0.8469, 0.9374], ["Si", 0.1113, 0.7496, 0.7796], ["Al", 0.9236, 0.5864, 0.8476], ["Si", 0.2847, 0.5745, 0.7703], ["O", 0.9276, 0.1343, 0.7522], ["O", 0.2229, 0.8384, 0.6496], ["O", 0.0494, 0.3739, 0.6933], ["O", 0.6452, 0.4189, 0.7271], ["O", 0.9712, 0.4876, 0.9647], ["O", 0.7715, 0.168, 0.8058], ["O", 0.2457, 0.2098, 0.8684], ["Al", 0.6799, 0.6401, 0.8659], ["O", 0.4465, 0.2273, 0.6887], ["O", 0.1448, 0.1349, 0.7664], ["O", 0.936, 0.8749, 0.731], ["O", 0.1813, 0.413, 0.7516], ["O", 0.3468, 0.1538, 0.9622], ["O", 0.5072, 0.4977, 0.963], ["Al", 0.3495, 0.5469, 0.8394], ["O", 0.0512, 0.3146, 0.8077], ["O", 0.6759, 0.8099, 0.8662], ["O", 0.3267, 0.649, 0.9634], ["O", 0.3347, 0.1779, 0.6438], ["Al", 0.073, 0.2566, 0.7746], ["O", 0.6211, 0.7386, 0.7002], ["Si", 0.8674, 0.7669, 0.7588], ["O", 0.0731, 0.2499, 0.9125], ["Al", 0.8525, 0.5197, 0.9437], ["O", 0.33, 0.533, 0.801], ["O", 0.3718, 0.4908, 0.9185], ["O", 0.0021, 0.5099, 0.6485], ["Al", 0.9658, 0.113, 0.9397], ["O", 0.3213, 0.0072, 0.8586], ["Al", 0.6222, 0.894, 0.6817], ["Si", 0.5299, 0.6245, 0.9374], ["O", 0.1744, 0.8675, 0.9647], ["O", 0.925, 0.2048, 0.8565], ["O", 0.6526, 0.3345, 0.6469], ["Al", 0.6821, 0.0022, 0.7907], ["O", 0.3913, 0.7137, 0.8527], ["O", 0.9025, 0.4289, 0.8322], ["O", 0.171, 0.657, 0.6938], ["O", 0.4319, 0.0933, 0.9182], ["Al", 0.6938, 0.8436, 0.9053], ["Al", 0.5046, 0.267, 0.9393], ["Al", 0.6525, 0.6649, 0.6663], ["O", 0.8022, 0.6669, 0.6505], ["Al", 0.0207, 0.0553, 0.7345], ["O", 0.9898, 0.0213, 0.6498], ["Al", 0.5947, 0.751, 0.7397], ["Si", 0.1142, 0.6775, 0.9043], ["O", 0.2145, 0.925, 0.7736], ["Si", 0.2973, 0.7658, 0.6707], ["O", 0.2708, 0.8262, 0.9176], ["O", 0.0521, 0.7434, 0.8144], ["O", 0.6953, 0.6876, 0.758], ["O", 0.8452, 0.6738, 0.9639], ["O", 0.6611, 0.6571, 0.9113]]}, "definitions": "The barrier for holes is the channel's valence edge less the insulator's, and that for electrons is the insulator's conduction edge less the channel's. By our own rule, the glass's valence edge passes over one filled level for every 20 anions, which in oxides usually puts it 0.2 to 0.7 eV under the highest, and with nitrogen can put it further. Its conduction edge passes over up to as many empty levels that are spread over fewer than ten atoms.", "notes_on_the_results": {"known_limit": "Against 12 measured cases on GaN and SiC, ten of this method's conduction edges were within about 0.8 eV, as often high as low. MgO's was about 3 eV too low, and that of an oxide of Al and Ti 1.5 eV too high. So a change in the barrier for electrons between insulators was no better than predicting none. "}, "run_times": ["r²SCAN and HSE06 on the channel's crystal (8 atoms): 8 s on 16 vCPUs (Intel Xeon).", "melt, quench and vibrations of the glass with PET-MAD, 6 runs (116 atoms): 2,317 to 2,415 s each on 4 vCPUs (AMD EPYC).", "r²SCAN relaxation of the glass in the DFT code, 6 runs (116 atoms): 118 to 211 s each on 16 vCPUs (AMD EPYC, Intel Xeon).", "levels of the glass in the DFT code, once with HSE06 and twice with dielectric-dependent PBE0, 6 runs (116 atoms): 167 to 314 s each on 16 vCPUs (AMD EPYC, Intel Xeon).", "melt and quench of the insulator on the channel with PET-MAD, 10 runs (288 atoms): 636 to 1,595 s each on 16 vCPUs (AMD EPYC, Intel Xeon).", "r²SCAN relaxation of the stack in the DFT code, 10 runs (384 atoms): 119 to 288 s each on 16 vCPUs (AMD EPYC, Intel Xeon)."]}